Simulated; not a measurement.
{"formula": "CoTa4Te4", "space_group": "Pbam", "property": "Bader charges", "method": {"name": "r²SCAN+rVV10, with Bader's analysis of the density", "program": "our DFT code", "known_error": "In our tests on over 100 crystals, our DFT code's and VASP's mean charges of an element differed by 0.01 e in the median, and by about 0.3 e at most, in perchlorates, where our DFT code's match a calculation with all the electrons."}, "notes": ["A Bader charge is not an oxidation state: in a salt it's usually smaller, and in an alloy it also counts how the atoms share the space.", "Our own script averages the atoms' charges, and gives any maximum of the density on a bond between two like atoms of a non-metal or metalloid to those atoms.", "Electrons between the atoms, as in an electride, count as an atom's unless the density has a maximum there.", "The values leave out spin–orbit coupling."], "caution": "The crystal's structure or ground state is in some doubt; see the notes after the results.", "values": {"mean_charges_e": {"Co": -1.16, "Ta": 1.03, "Te": -0.74}, "mean_basin_volumes_Å3": {"Co": 13.1, "Ta": 15.4, "Te": 39.4}}, "structure": {"cell": {"a": 10.619, "b": 18.423, "c": 4.759}, "sites": [["Co", "4e", 0, 0, 0.2496], ["Ta", "4g", 0.102, 0.109, 0], ["Ta", "4g", 0.1907, 0.9408, 0], ["Ta", "4h", 0.063, 0.8814, 0.5], ["Ta", "4h", 0.2075, 0.0352, 0.5], ["Te", "4g", 0.1057, 0.7939, 0], ["Te", "4g", 0.1425, 0.5628, 0], ["Te", "4h", 0.169, 0.3977, 0.5], ["Te", "4h", 0.1753, 0.1881, 0.5]], "relaxed_in": "r²SCAN+rVV10", "starting_structure": "a calculated one from the Materials Project"}, "ground_state": {"method": "r²SCAN+rVV10", "program": "our DFT code", "energy_above_hull_meV_per_atom": 0, "magnetic_order": "antiferromagnetic", "kind_of_order_is_decided_in_this_method": false}, "notes_on_the_results": {"notes": ["The remaining notes are on the crystal's structure and ground state.", "The magnetic order is undecided, since the lowest states are too close to rank with confidence. DFT often gives a metal weak moments that the real one lacks, so this one's may not be real.", "The moments vanish in a run with spin–orbit coupling, so the magnetic order that is given may exist only without it."]}, "run_times": {"this_property": ["Our DFT code, r²SCAN+rVV10 single point with Bader charges (72 atoms, 60 k-points, spin-polarised): 15 min on 32 vCPUs (AMD EPYC)."]}}